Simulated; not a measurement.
{"formula": "Na3Cd2SbS6", "space_group": "C2/m", "property": "orbital make-up of the electronic states", "method": {"name": "r²SCAN, with Löwdin's projections of the states", "program": "our DFT code", "known_error": "In our tests on 61 crystals, our DFT code and VASP agreed within 0.05 eV on a centre and 1 point on a share nine times in ten, but another choice of orbitals often changes a share by 10 to 60% of itself, and typically moves a centre by 0.1 eV, or by 0.3 for an early metal's d and 0.7 for a metal's p."}, "notes": ["Our DFT code projects the states on free atoms' orbitals, made orthogonal by Löwdin's method, and our own script averages over energy, so counts and shares are approximate.", "A shell's centre is the mean energy of the middle 80% of its filled states, over all its element's atoms, and its marks are the means around their 10% and 90% points. Its count includes its share of the bonds, so a formally empty shell has one too.", "In our tests against measurement (in arXiv:1505.05245 and arXiv:2007.11150), r²SCAN put the d states of Zn and Cd 1.6 to 3.2 eV too high.", "Energies are from the valence-band top, and states are counted down to −17 eV. A shell may have gaps between its marks, so its centre is a mean and needn't be a level. Weight in a distant band can pull a mark far out, and the centre too.", "The shares of the highest filled and the lowest empty state are means over any states that are degenerate with them. Those within 0.3 eV can differ, since a flatter band nearby can outweigh that state.", "The rest of the states lies in shells that aren't named, such as most elements' outer s, or in no orbital, as between the atoms. Most metals' empty p shells aren't projected on, so their neighbours' counts and shares take in part of that weight.", "These states are calculated without spin–orbit coupling, which would split Sb 5p."], "caution": "The crystal's structure or ground state is in some doubt; see the notes after the results.", "values": {"filled_shells": {"Cd 4d": {"electrons_per_atom": 10.0, "centre_eV": -7.45, "lower_mark_eV": -7.6, "upper_mark_eV": -7.2}, "Sb 5s": {"electrons_per_atom": 1.4, "centre_eV": -10.15, "lower_mark_eV": -13.8, "upper_mark_eV": -7.6}, "Sb 5p": {"electrons_per_atom": 2.4, "centre_eV": null, "lower_mark_eV": null, "upper_mark_eV": -3.3}, "S 3p": {"electrons_per_atom": 5.0, "centre_eV": -1.9, "lower_mark_eV": -4.4, "upper_mark_eV": -0.3}}, "shares_within_0.3_eV_of_the_valence_band_top_percent": {"S 3p": 95, "Cd 4d": 4, "the rest": 2}, "shares_within_0.3_eV_of_the_conduction_band_bottom_percent": {"S 3p": 62, "Sb 5s": 26, "the rest": 11}, "shares_of_the_highest_filled_state_percent": {"S 3p": 95, "Cd 4d": 4, "the rest": 1}, "shares_of_the_lowest_empty_state_percent": {"S 3p": 50, "Sb 5s": 23, "the rest": 27}}, "structure": {"cell": {"a": 6.68, "b": 11.556, "c": 6.968, "beta": 108.84}, "sites": [["Na", "2a", 0, 0, 0], ["Na", "4g", 0, 0.3331, 0], ["Cd", "4h", 0, 0.1667, 0.5], ["Sb", "2d", 0, 0.5, 0.5], ["S", "4i", 0.2621, 0, 0.7174], ["S", "8j", 0.2292, 0.3439, 0.7219]], "relaxed_in": "r²SCAN", "starting_structure": "a calculated one from the Alexandria database"}, "ground_state": {"method": "r²SCAN", "program": "our DFT code", "energy_above_hull_meV_per_atom": 15, "magnetic_order": "none"}, "notes_on_the_results": {"notes": ["Part of Sb 5p lies far down, among the s bands, which pull its lower mark down to −12.2 eV, and can pull its centre too, which comes out at −6.15 eV, so neither is given as a value.", "The remaining notes are on the crystal's structure and ground state.", "Without spin–orbit coupling, a narrow gap in r²SCAN of a compound of Sb, Te, Hg or Tl can be too wide as well as too narrow."]}, "run_times": {"this_property": ["Our DFT code, r²SCAN single point with density of states (12 atoms, 100 k-points, 900-point k-mesh for the density of states): 35 s on 16 vCPUs (Intel Xeon)."]}}